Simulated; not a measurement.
{"formula": "Ni12Ga3Ge", "space_group": "P4/mmm", "property": "orbital make-up of the electronic states", "method": {"name": "r²SCAN, with Löwdin's projections of the states", "program": "our DFT code", "known_error": "In our tests on 61 crystals, our DFT code and VASP agreed within 0.05 eV on a centre and 1 point on a share nine times in ten, but another choice of orbitals often changes a share by 10 to 60% of itself, and typically moves a centre by 0.1 eV, or by 0.3 for an early metal's d and 0.7 for a metal's p."}, "notes": ["Our DFT code projects the states on free atoms' orbitals, made orthogonal by Löwdin's method, and our own script averages over energy, so counts and shares are approximate.", "A shell's centre is the mean energy of the middle 80% of its filled states, over all its element's atoms, and its marks are the means around their 10% and 90% points. Its count includes its share of the bonds, so a formally empty shell has one too.", "Energies are from the Fermi level, and states are counted down to −12 eV, or −17 for Ga 4s, Ga 4p, Ge 4s and Ge 4p. A shell may have gaps between its marks, so its centre is a mean and needn't be a level. Weight in a distant band can pull a mark far out, and the centre too.", "Densities of states are of both spins, and are converged to about 5%, except beside narrow peaks and in dips. Those at the Fermi level are averaged over about 0.1 eV, so beside a steep edge they take in its tail.", "The rest of the states lies in shells that aren't named, such as most elements' outer s, or in no orbital, as between the atoms. Most metals' empty p shells aren't projected on, so their neighbours' counts and shares take in part of that weight."], "caution": "The crystal's structure or ground state is in some doubt; see the notes after the results.", "values": {"filled_shells": {"Ni 3d": {"electrons_per_atom": 8.8, "centre_eV": -2.0, "lower_mark_eV": -3.8, "upper_mark_eV": -0.7}, "Ga 4s": {"electrons_per_atom": 1.3, "centre_eV": -7.41, "lower_mark_eV": -9.8, "upper_mark_eV": -2.1}, "Ga 4p": {"electrons_per_atom": 2.5, "centre_eV": -4.35, "lower_mark_eV": -7.5, "upper_mark_eV": -1.8}, "Ge 4s": {"electrons_per_atom": 1.5, "centre_eV": -9.71, "lower_mark_eV": -11.8, "upper_mark_eV": -2.9}, "Ge 4p": {"electrons_per_atom": 3.0, "centre_eV": -4.95, "lower_mark_eV": -7.3, "upper_mark_eV": -2.2}}, "states_at_the_fermi_level_per_eV_per_atom": 0.57, "mean_states_per_eV_per_atom_in_ranges_from_the_fermi_level": {"−1.5 to 0 eV": 1.96, "−0.3 to 0 eV": 0.54, "0 to 0.3 eV": 0.61, "0 to 1.5 eV": 0.44}, "shares_at_the_fermi_level_percent": {"Ni 3d": 83, "Ga 4p": 5, "Ga 4s": 4, "Ge 4p": 2, "Ge 4s": 1, "the rest": 6}, "states_at_the_fermi_level_per_eV_per_atom_of_its_element": {"Ni 3d": 0.63, "Ga 4s": 0.12, "Ga 4p": 0.15, "Ge 4s": 0.047, "Ge 4p": 0.18}}, "structure": {"cell": {"a": 3.537, "c": 14.16}, "sites": [["Ni", "1a", 0, 0, 0], ["Ni", "1b", 0, 0, 0.5], ["Ni", "2g", 0, 0, 0.2508], ["Ni", "4i", 0, 0.5, 0.1251], ["Ni", "4i", 0, 0.5, 0.3757], ["Ga", "1c", 0.5, 0.5, 0], ["Ga", "2h", 0.5, 0.5, 0.2495], ["Ge", "1d", 0.5, 0.5, 0.5]], "relaxed_in": "r²SCAN", "starting_structure": "a calculated one from the Alexandria database"}, "ground_state": {"method": "r²SCAN", "program": "our DFT code", "energy_above_hull_meV_per_atom": 1, "magnetic_order": "ferromagnetic"}, "notes_on_the_results": {"notes": ["Within 1.5 eV of the Fermi level the density of states, per eV and atom and averaged over about 0.1 eV, is highest (3.01) at −1.35 eV. It stays above half of that from −2.12 to −0.53 eV, which reaches beyond those 1.5 eV. Within 1.5 eV of the Fermi level it is lowest (0.34) at the upper end of that range.", "The remaining notes are on the crystal's structure and ground state.", "DFT often gives a metal weak moments that the real one lacks, so this one's may not be real."]}, "run_times": {"this_property": ["Our DFT code, r²SCAN single point with density of states (16 atoms, 300 k-points, 1,805-point k-mesh for the density of states, spin-polarised): 1.7 min on 16 vCPUs (Intel Xeon)."]}}